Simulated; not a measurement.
{"formula": "ThRu4P12", "space_group": "Im-3", "property": "surface energy and band edges", "of": {"face": "(2 1 1)", "terminations": ["P, with ThRu2 at 0.22 Å beneath it as cut", "P, with P at 0.22 Å, P at 0.70 Å, P at 0.95 Å and Ru2P2 at 1.17 Å beneath it as cut"]}, "method": {"name": "r²SCAN on a slab, with HSE06 for the band edges that are marked so", "program": "dft", "known_error": "We haven't tested such a face's values against measurement."}, "notes": ["The surface stress is rough: in our test on one face of a metal, it went from 0.8 to 1.9 N/m with the mesh and the thickness.", "The cut breaks 10.0 Ru–P (2.35 Å), 6.3 Th–P (3.10 Å) and 5.0 P–P (2.33 Å) bonds per nm², besides 5.0 Th–Ru (3.50 Å) contacts, for the two new faces together.", "The slab's two sides differ, so its energy and stress are their means, and any pair of numbers is in the order of the terminations.", "The slab is bare and stoichiometric. A learned potential (PET-OMat) chose its cut and starting positions, from which r²SCAN relaxed it, with its middle held. A reconstruction may have been missed.", "The values leave out spin–orbit coupling."], "caution": "Some of these results are doubtful; see the notes after them.", "structure": {"cell": {"a": 8.074}, "sites": [["Th", "2a", 0, 0, 0], ["Ru", "8c", 0.25, 0.25, 0.25], ["P", "24g", 0, 0.144, 0.3557]], "relaxed_in": "r²SCAN", "starting_structure": "a calculated one from the Materials Project", "slab": {"atoms": 102, "thickness_A": 19.8, "surface_cell": {"a": 6.99, "b": 11.42, "gamma": 90.0}}}, "values": {"mean_surface_energy_J_per_m2": 1.82, "ionisation_energy_eV": null, "electron_affinity_eV": null, "mean_tensile_surface_stress_averaged_over_directions_N_per_m": 0.3, "outer_atoms_move_out_from_slab_middle_A": [{"P": 0.14}, {"P": -0.07}]}, "ground_state": {"method": "r²SCAN", "program": "dft", "energy_above_hull_meV_per_atom": 0, "magnetic_order": "none"}, "notes_on_the_results": {"notes": ["Once relaxed, the slab seems to have an electric field inside, which tilts its levels from one face to the other. So its levels are unreliable, and aren't given as values.", "The slab has no gap, because its faces have states of their own or charge passes between them. Moments or a larger reconstruction could open a gap and lower the energy.", "Another cut of this face gives 1.82 J/m², as the mean of its two sides.", "The remaining notes are on the crystal's structure and ground state.", "In r²SCAN, a gap as narrow as this crystal's is often half the real one, or less."]}, "run_times": {"this_property": ["The learned potential PET-OMat, first guess at the structure, which DFT may not use (17 atoms): 8 s on 4 vCPUs (AMD EPYC).", "The learned potential PET-OMat, screening and relaxations of candidate slabs, 4 runs: from 53 s (at most 128 atoms, 1 face) to 3.0 min (at most 128 atoms, 7 faces) on 16 vCPUs (AMD EPYC), summing to 8.4 min.", "r²SCAN single point, 30 runs: from 9 s (51 atoms, 9 k-points, cell with vacuum) to 10 min (102 atoms, 40 k-points, cell with vacuum) on 16 vCPUs, summing to 89 min.", "r²SCAN single point, 3 runs: from 43 s (17 atoms, 150 k-points) to 50 s (17 atoms, 144 k-points) on 4 vCPUs (Intel Xeon), summing to 2.3 min.", "r²SCAN relaxation in a fixed cell, 15 runs (cell with vacuum): from 33 s (51 atoms, 9 k-points, 6 steps) to 9.7 min (102 atoms, 24 k-points, 7 steps) on 16 vCPUs (Intel Xeon), summing to 50 min.", "HSE06 single point (17 atoms, 4×4×4 k-mesh): 21 s on 16 vCPUs (AMD EPYC).", "HSE06 single point with band energies (17 atoms, 4×4×4 k-mesh, bands at 2 k-points): 50 s on 16 vCPUs (AMD EPYC).", "r²SCAN single point with band energies, 2 runs (17 atoms, bands at 1 k-point): 15 s (4×4×4 k-mesh) and 16 s (5×5×5 k-mesh) on 4 vCPUs (Intel Xeon).", "HSE06 single point, 5 runs (cell with vacuum): from 1.8 min (34 atoms, 9 k-points) to 7.7 min (68 atoms, 6 k-points) on 16 vCPUs, summing to 24 min.", "Together these used 46 vCPU-hours.", "These runs were for 5 cuts of its faces together."]}}